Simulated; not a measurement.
{"material": "amorphous SiO₂/largely crystalline HfO₂ with an oxide layer of 50% Al and 50% Ce, at 10.9×10¹⁴ cations/cm²", "family": "thinner and thicker dipole layers between amorphous silica and largely crystalline hafnia", "design": {"dopant": "Al", "codopant": "Ce", "share": 50, "cations": 12}, "added_cations_1e14_per_cm2": {"Al": 5.44, "Ce": 5.44}, "method": "Learned potentials made this structure. NEP89 quenched the two films, and PET-MAD relaxed them, and then, with every mass set to 25 u, melted the middle of the stack at 5000 K, held it at 3200 K for 4.5 ps, cooled it to 1400 K in 9 ps and then to 100 K, and relaxed it. r²SCAN at 500 eV (PAW, Γ point, dipole correction) then relaxed it for up to 12 steps, towards 0.12 eV/Å. Atoms tagged 0 stayed where the potentials put them, and those tagged 2 moved as one body. The undoped stacks' and crystalline oxides' values were calculated beforehand in the DFT code, with the same PAW files. A threshold shift is the vacuum step of a blank, which is the same stack with a layer of HfO₂, less this stack's. The blank's layer has as many cations as this one. What HSE06 adds to the blank is taken from a blank with eight. No cell was tested for whether bonds still join the silica to the hafnia.", "check_against_measurements": "At this dose the method failed its check. With La, Al and Y, mean shifts from the blank were 0.37 V off, where predicting no shift gives 0.29, though the three came out in the measured order. From the stack with no layer, which wasn't the check's zero, they were 0.20 V off. The measured values were interpolated or scaled from other doses, and the other elements and quantities are unchecked at this one. Measured with Al alone, in other stacks: +40 mV for each 10¹⁴/cm² (Suarez-Segovia et al., IEEE Electron Device Letters), and +0.12 V for 0.56 nm of its oxide (Zheng et al., IEEE Transactions on Electron Devices, 2022). No measured shift was compared for Ce.", "limits": "There is no silicon channel, gate metal or fixed charge, and the layer was put at the interface by hand. The potentials have no explicit long-range electrostatics. PET-MAD's energies favour large dipoles more than r²SCAN's do, so it probably exaggerates differences between layers. The slab's free faces can set its gap. The melt's height is fixed by an assumed volume for each oxide, which the added thickness mostly repeats.", "note": "This is one small glass. Its step scatters from glass to glass by 0.6 to 1.2 V, depending on the layer, so only the mean of many is a prediction. A state's shares are as the DFT code divides it among the atoms, and another division would give other shares.", "zero_of_the_shifts": "The blank only adds HfO₂ to HfO₂, which should shift nothing, yet its vacuum step lies 0.41 ± 0.05 V from that of the stack with no layer, for an unknown cause. So the zero of these shifts is unsure by about that much, and those from the blank were mostly more negative than the measured ones.", "threshold_shift_of_all_cells_V": {"mean": -0.475, "standard_error": 0.065, "cells": 122, "mean_from_the_stack_with_no_layer": -0.058}, "r2SCAN": {"vacuum_step_hafnia_less_silica_eV": -1.166, "slab_gap_eV": 1.288, "highest_filled_state_shares": {"O": 0.95, "Si": 0.0, "Hf": 0.04, "Al": 0.0, "Ce": 0.0}, "lowest_empty_state_shares": {"O": 0.05, "Si": 0.0, "Hf": 0.0, "Al": 0.0, "Ce": 0.95}, "threshold_shift_V": -0.49, "largest_force_left_eV_per_angstrom": 0.089, "dopants": {"Al": {"effective_coordination_number": 4.08, "oxygen_bond_angstrom": 1.783, "share_of_its_oxygens_on_Si": 0.1, "share_of_its_oxygens_on_Hf": 0.62}, "Ce": {"effective_coordination_number": 4.89, "oxygen_bond_angstrom": 2.219, "share_of_its_oxygens_on_Si": 0.3, "share_of_its_oxygens_on_Hf": 0.44}}, "Si_O_Si_bridges": 44, "oxygens_on_one_Si": 8, "O_O_bonds": 0}, "structure_from_the_learned_potentials": {"cell_angstrom": [10.5, 10.5, 30.0], "elements": "O Si O O Si O O O O O O O Si Si O O Si Si O O Si O O O O O O Si Si O Si Si O Si Si Si O Si O O O Si Si O O O O O Si Si O O Si Si O O O O O O Si O O O O Si O O O O Si O O O O Hf O O Hf O O O O O O O Hf O O O O O O Hf O O O O Hf O O O Hf Hf O O Hf Hf O O O O O O O O Hf O Hf O Hf Hf O Hf O Hf O Hf O Hf Hf O Hf O O Hf O Hf Hf O O Hf O Hf O O O Al O O O Ce Ce Al O O Ce O Ce O O O Al O O Al O Ce O Ce Al O O O O Al O", "tags": "111010100010011100000100100111111011000101011111000100100001010010110010122222112211112221212122112212111122211111121222122221212111212122211211111111111111111111111111111111111", "positions_angstrom": [[2.812, 5.612, 10.331], [9.918, 7.516, 11.346], [0.03, 1.578, 10.439], [10.174, 3.996, 5.195], [7.617, 3.029, 12.876], [6.128, 1.006, 5.673], [5.582, 1.4, 10.122], [4.032, 7.667, 8.296], [0.287, 7.834, 7.511], [8.171, 8.088, 7.861], [3.606, 0.951, 11.87], [9.475, 1.37, 5.586], [5.433, 10.312, 6.568], [3.321, 4.299, 9.533], [9.844, 8.315, 9.872], [8.5, 10.25, 11.314], [9.619, 8.668, 8.261], [2.504, 10.096, 6.829], [2.319, 4.42, 5.574], [2.261, 8.677, 6.027], [0.765, 8.012, 5.967], [6.787, 7.103, 9.833], [1.303, 0.606, 6.456], [10.314, 9.224, 5.356], [3.636, 1.368, 15.078], [5.412, 8.695, 6.25], [7.575, 3.194, 5.497], [2.309, 6.795, 11.331], [4.884, 0.329, 11.12], [4.832, 4.149, 10.112], [7.082, 6.896, 11.402], [8.977, 1.217, 10.796], [10.29, 4.107, 9.766], [4.936, 7.294, 6.992], [5.401, 4.48, 11.602], [0.739, 3.07, 10.594], [6.409, 2.52, 7.8], [6.594, 1.3, 8.861], [6.242, 6.45, 7.44], [2.265, 3.099, 9.95], [8.523, 5.543, 8.419], [7.462, 9.751, 12.459], [10.264, 0.127, 6.24], [8.087, 1.425, 9.456], [0.71, 6.538, 11.497], [9.643, 0.713, 16.936], [5.835, 6.013, 11.922], [5.987, 10.497, 12.295], [9.132, 2.937, 5.904], [0.816, 5.0, 5.828], [6.099, 10.469, 8.05], [2.427, 8.126, 10.412], [6.217, 2.586, 6.174], [9.75, 4.507, 8.293], [3.028, 6.964, 12.763], [9.269, 3.171, 7.508], [0.504, 5.069, 7.426], [4.152, 6.164, 6.116], [0.719, 6.55, 5.263], [4.54, 9.526, 10.22], [3.755, 4.588, 6.346], [3.34, 6.528, 18.71], [2.544, 9.824, 8.421], [3.454, 4.271, 7.91], [7.006, 8.233, 12.259], [7.463, 6.754, 8.432], [6.856, 3.784, 11.682], [8.694, 2.141, 12.093], [3.888, 0.28, 6.426], [4.923, 3.544, 5.848], [3.408, 8.779, 9.332], [9.679, 10.195, 7.703], [1.161, 7.716, 20.897], [2.638, 2.406, 22.785], [10.412, 2.397, 22.979], [4.042, 7.647, 23.275], [2.67, 0.649, 24.736], [7.922, 0.649, 24.736], [1.823, 6.682, 17.129], [9.024, 2.263, 18.932], [10.406, 5.894, 22.984], [7.916, 4.148, 24.75], [8.755, 6.026, 19.091], [5.878, 9.825, 19.256], [6.428, 7.725, 20.753], [3.767, 0.621, 21.171], [9.289, 4.144, 23.275], [2.666, 4.146, 24.745], [0.232, 0.642, 24.794], [3.833, 2.148, 19.22], [2.63, 5.892, 22.788], [9.181, 3.754, 16.656], [7.88, 5.892, 22.789], [7.491, 5.945, 20.655], [7.889, 2.408, 22.789], [10.413, 9.392, 22.976], [1.834, 3.391, 14.834], [3.766, 7.49, 21.19], [1.38, 2.397, 24.367], [7.919, 7.645, 24.74], [6.619, 4.093, 20.906], [5.478, 7.652, 24.805], [4.78, 7.902, 19.483], [5.237, 5.949, 17.032], [0.88, 6.174, 19.029], [6.461, 0.715, 21.201], [4.042, 4.148, 23.274], [6.631, 2.4, 24.372], [5.159, 9.397, 22.983], [3.346, 9.268, 19.222], [8.963, 0.569, 21.134], [0.592, 9.479, 19.226], [8.961, 7.709, 21.126], [0.167, 7.839, 17.21], [1.288, 2.662, 18.568], [0.228, 7.645, 24.8], [5.154, 3.84, 19.51], [5.482, 0.648, 24.797], [9.294, 7.643, 23.272], [5.475, 4.148, 24.804], [7.562, 9.521, 20.772], [4.048, 0.65, 23.271], [2.667, 7.645, 24.742], [6.626, 5.897, 24.375], [5.163, 2.401, 22.982], [7.817, 2.292, 20.691], [5.156, 5.9, 22.988], [2.132, 9.56, 20.701], [2.637, 9.396, 22.786], [2.304, 6.07, 20.622], [10.056, 7.766, 19.325], [8.399, 3.886, 14.023], [1.379, 9.392, 24.367], [1.024, 10.032, 14.724], [7.889, 9.395, 22.788], [2.4, 2.486, 20.636], [0.225, 4.144, 24.801], [9.299, 0.644, 23.27], [6.629, 9.397, 24.369], [1.235, 0.908, 20.499], [8.337, 9.001, 18.874], [1.375, 5.892, 24.371], [5.856, 5.743, 19.129], [0.488, 0.742, 18.354], [3.593, 9.069, 14.99], [3.833, 4.213, 21.011], [4.405, 4.123, 17.533], [6.882, 9.173, 17.897], [1.248, 4.846, 16.849], [9.394, 6.422, 14.777], [6.613, 5.237, 15.937], [2.838, 2.53, 13.079], [2.747, 2.858, 16.841], [8.608, 2.08, 17.178], [6.454, 2.25, 13.688], [8.65, 6.46, 11.464], [10.092, 8.617, 14.848], [1.411, 7.049, 15.022], [0.117, 4.917, 14.668], [4.302, 3.981, 12.678], [7.134, 2.316, 16.244], [3.679, 6.506, 15.897], [3.078, 7.47, 14.455], [9.088, 4.093, 21.024], [5.821, 7.811, 17.62], [2.59, 10.409, 15.461], [6.82, 10.16, 16.523], [10.185, 4.292, 18.998], [6.293, 2.177, 19.255], [6.073, 0.634, 14.953], [7.673, 3.927, 15.662], [1.322, 4.232, 20.656], [0.96, 3.402, 12.172], [7.878, 10.033, 13.99], [9.967, 8.45, 12.673], [5.131, 0.856, 19.954], [2.044, 0.64, 17.046]]}, "structure_after_r2SCAN": {"cell_angstrom": [10.5, 10.5, 30.0], "elements": "O Si O O Si O O O O O O O Si Si O O Si Si O O Si O O O O O O Si Si O Si Si O Si Si Si O Si O O O Si Si O O O O O Si Si O O Si Si O O O O O O Si O O O O Si O O O O Si O O O O Hf O O Hf O O O O O O O Hf O O O O O O Hf O O O O Hf O O O Hf Hf O O Hf Hf O O O O O O O O Hf O Hf O Hf Hf O Hf O Hf O Hf O Hf Hf O Hf O O Hf O Hf Hf O O Hf O Hf O O O Al O O O Ce Ce Al O O Ce O Ce O O O Al O O Al O Ce O Ce Al O O O O Al O", "tags": "111010100010011100000100100111111011000101011111000100100001010010110010122222112211112221212122112212111122211111121222122221212111212122211211111111111111111111111111111111111", "positions_angstrom": [[2.711, 5.571, 10.258], [9.888, 7.481, 11.303], [0.075, 1.494, 10.314], [10.174, 3.996, 5.195], [7.654, 3.022, 12.628], [6.128, 1.006, 5.673], [5.593, 1.378, 10.132], [4.032, 7.667, 8.296], [0.287, 7.834, 7.511], [8.171, 8.088, 7.861], [3.645, 0.866, 11.884], [9.475, 1.37, 5.586], [5.433, 10.312, 6.568], [3.294, 4.274, 9.504], [9.845, 8.286, 9.857], [8.485, 10.213, 11.213], [9.619, 8.668, 8.261], [2.504, 10.096, 6.829], [2.319, 4.42, 5.574], [2.261, 8.677, 6.027], [0.765, 8.012, 5.967], [6.784, 7.093, 9.839], [1.303, 0.606, 6.456], [10.314, 9.224, 5.356], [3.533, 1.403, 14.928], [5.412, 8.695, 6.25], [7.575, 3.194, 5.497], [2.272, 6.773, 11.245], [4.9, 0.268, 11.086], [4.806, 4.17, 10.056], [7.099, 6.83, 11.394], [9.02, 1.153, 10.691], [10.289, 4.078, 9.749], [4.936, 7.294, 6.992], [5.432, 4.432, 11.523], [0.732, 3.001, 10.502], [6.409, 2.52, 7.8], [6.594, 1.3, 8.861], [6.242, 6.45, 7.44], [2.283, 3.035, 9.921], [8.523, 5.543, 8.419], [7.51, 9.682, 12.395], [10.264, 0.127, 6.24], [8.107, 1.4, 9.386], [0.687, 6.522, 11.516], [9.476, 0.706, 16.549], [5.872, 5.94, 11.935], [6.003, 10.372, 12.23], [9.132, 2.937, 5.904], [0.816, 5.0, 5.828], [6.099, 10.469, 8.05], [2.363, 8.108, 10.345], [6.217, 2.586, 6.174], [9.75, 4.507, 8.293], [3.057, 6.926, 12.632], [9.269, 3.171, 7.508], [0.504, 5.069, 7.426], [4.152, 6.164, 6.116], [0.719, 6.55, 5.263], [4.536, 9.473, 10.2], [3.755, 4.588, 6.346], [3.147, 6.482, 18.403], [2.544, 9.824, 8.421], [3.454, 4.271, 7.91], [7.065, 8.153, 12.277], [7.463, 6.754, 8.432], [6.906, 3.759, 11.415], [8.786, 2.119, 11.96], [3.888, 0.28, 6.426], [4.923, 3.544, 5.848], [3.389, 8.764, 9.309], [9.679, 10.195, 7.703], [0.903, 7.741, 20.547], [2.383, 2.433, 22.413], [10.157, 2.425, 22.608], [3.787, 7.674, 22.903], [2.415, 0.676, 24.364], [7.667, 0.677, 24.364], [1.666, 6.726, 16.845], [8.852, 2.21, 18.57], [10.151, 5.921, 22.612], [7.661, 4.176, 24.379], [8.532, 6.064, 18.718], [5.597, 9.85, 18.912], [6.168, 7.746, 20.389], [3.528, 0.64, 20.778], [9.034, 4.172, 22.903], [2.411, 4.173, 24.374], [-0.024, 0.67, 24.423], [3.609, 2.202, 18.85], [2.374, 5.919, 22.416], [9.048, 3.753, 16.39], [7.624, 5.919, 22.418], [7.261, 5.988, 20.284], [7.634, 2.435, 22.418], [10.157, 9.42, 22.604], [1.767, 3.408, 14.609], [3.502, 7.548, 20.825], [1.124, 2.424, 23.995], [7.664, 7.672, 24.368], [6.381, 4.129, 20.566], [5.222, 7.679, 24.433], [4.524, 7.923, 19.125], [5.121, 5.96, 16.69], [0.656, 6.215, 18.674], [6.214, 0.754, 20.844], [3.787, 4.176, 22.903], [6.376, 2.427, 24.0], [4.903, 9.424, 22.611], [3.045, 9.23, 18.81], [8.715, 0.588, 20.757], [0.297, 9.546, 18.933], [8.7, 7.723, 20.765], [0.016, 7.941, 16.905], [1.074, 2.717, 18.242], [-0.028, 7.673, 24.428], [4.947, 3.888, 19.177], [5.227, 0.676, 24.426], [9.039, 7.67, 22.9], [5.22, 4.176, 24.432], [7.297, 9.555, 20.42], [3.793, 0.677, 22.899], [2.412, 7.672, 24.37], [6.371, 5.925, 24.003], [4.908, 2.428, 22.61], [7.595, 2.314, 20.324], [4.9, 5.927, 22.617], [1.89, 9.576, 20.335], [2.381, 9.423, 22.415], [2.056, 6.091, 20.282], [9.826, 7.799, 19.003], [8.366, 3.948, 13.756], [1.123, 9.42, 23.995], [0.955, 10.119, 14.458], [7.633, 9.423, 22.416], [2.16, 2.532, 20.285], [-0.031, 4.171, 24.429], [9.044, 0.672, 22.898], [6.374, 9.424, 23.997], [1.006, 0.956, 20.167], [8.082, 9.014, 18.528], [1.12, 5.92, 23.999], [5.697, 5.756, 18.746], [0.222, 0.806, 18.069], [3.501, 9.131, 14.805], [3.585, 4.252, 20.641], [4.273, 4.135, 17.166], [6.626, 9.217, 17.577], [1.066, 4.914, 16.497], [9.3, 6.399, 14.678], [6.522, 5.316, 15.594], [2.78, 2.514, 12.924], [2.592, 2.871, 16.608], [8.42, 2.06, 16.822], [6.473, 2.224, 13.377], [8.665, 6.377, 11.413], [9.965, 8.753, 14.749], [1.286, 7.168, 14.767], [0.056, 5.0, 14.361], [4.356, 3.888, 12.596], [6.971, 2.414, 15.904], [3.514, 6.526, 15.648], [2.976, 7.544, 14.263], [8.849, 4.104, 20.62], [5.597, 7.854, 17.258], [2.47, 10.444, 15.278], [6.653, 10.327, 16.308], [9.955, 4.332, 18.623], [6.076, 2.215, 18.891], [5.923, 0.696, 14.666], [7.592, 4.012, 15.363], [1.067, 4.268, 20.307], [0.905, 3.36, 12.073], [7.898, 10.053, 13.908], [9.859, 8.45, 12.59], [4.906, 0.905, 19.598], [1.852, 0.675, 16.816]]}, "run_times": ["melt and quench of 2 cells with the learned potential PET-MAD, 64 runs (177 atoms): 2,208 to 4,843 s each on 4 vCPUs (AMD EPYC, Intel Xeon).", "r²SCAN relaxation, 127 runs (177 atoms): 506 to 12,526 s each on 16 vCPUs (AMD EPYC, Intel Xeon).", "HSE06 single point, 4 runs (177 atoms): 598 to 713 s each on 16 vCPUs (AMD EPYC).", "r²SCAN relaxation, with no result as it passed its time limit: 21,604 s on 16 vCPUs (AMD EPYC)."]}